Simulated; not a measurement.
{"formula": "Ir2Ga", "space_group": "C2/m", "property": "orbital make-up of the electronic states", "method": {"name": "r²SCAN, with Löwdin's projections of the states", "program": "our DFT code", "known_error": "In our tests on 61 crystals, our DFT code and VASP agreed within 0.05 eV on a centre and 1 point on a share nine times in ten, but another choice of orbitals often changes a share by 10 to 60% of itself, and typically moves a centre by 0.1 eV, or by 0.3 for an early metal's d and 0.7 for a metal's p."}, "notes": ["Our DFT code projects the states on free atoms' orbitals, made orthogonal by Löwdin's method, and our own script averages over energy, so counts and shares are approximate.", "A shell's centre is the mean energy of the middle 80% of its filled states, over all its element's atoms, and its marks are the means around their 10% and 90% points. Its count includes its share of the bonds, so a formally empty shell has one too.", "Energies are from the Fermi level, and states are counted down to −12 eV, or −17 for Ga 4s and Ga 4p. A shell may have gaps between its marks, so its centre is a mean and needn't be a level. Weight in a distant band can pull a mark far out, and the centre too.", "Densities of states are of both spins, and are converged to about 5%, except beside narrow peaks and in dips. Those at the Fermi level are averaged over about 0.1 eV, so beside a steep edge they take in its tail.", "The rest of the states lies in shells that aren't named, such as most elements' outer s, or in no orbital, as between the atoms. Most metals' empty p shells aren't projected on, so their neighbours' counts and shares take in part of that weight.", "These states are calculated without spin–orbit coupling, which would split Ir 5d."], "caution": "The crystal's structure or ground state is in some doubt; see the notes after the results.", "values": {"filled_shells": {"Ir 5d": {"electrons_per_atom": 7.9, "centre_eV": -3.46, "lower_mark_eV": -6.4, "upper_mark_eV": -0.9}, "Ga 4s": {"electrons_per_atom": 1.1, "centre_eV": -7.77, "lower_mark_eV": -10.8, "upper_mark_eV": -2.3}, "Ga 4p": {"electrons_per_atom": 2.2, "centre_eV": -5.06, "lower_mark_eV": -9.1, "upper_mark_eV": -1.6}}, "states_at_the_fermi_level_per_eV_per_atom": 0.55, "mean_states_per_eV_per_atom_in_ranges_from_the_fermi_level": {"−1.5 to 0 eV": 0.77, "−0.3 to 0 eV": 0.57, "0 to 0.3 eV": 0.56, "0 to 1.5 eV": 0.55}, "shares_at_the_fermi_level_percent": {"Ir 5d": 86, "Ga 4p": 7, "Ga 4s": 3, "the rest": 4}, "states_at_the_fermi_level_per_eV_per_atom_of_its_element": {"Ir 5d": 0.7, "Ga 4s": 0.056, "Ga 4p": 0.11}}, "structure": {"cell": {"a": 13.17, "b": 2.801, "c": 4.626, "beta": 91.35}, "sites": [["Ir", "2a", 0, 0, 0], ["Ir", "2d", 0, 0.5, 0.5], ["Ir", "4i", 0.1711, 0, 0.3685], ["Ga", "4i", 0.3419, 0, 0.1195]], "relaxed_in": "r²SCAN", "starting_structure": "a calculated one from the Alexandria database"}, "ground_state": {"method": "r²SCAN", "program": "our DFT code", "energy_above_hull_meV_per_atom": 47, "magnetic_order": "none"}, "notes_on_the_results": {"notes": ["Within 1.5 eV of the Fermi level the density of states, per eV and atom and averaged over about 0.1 eV, is highest (1.07) at −1.45 eV. Within 1.5 eV of the Fermi level it is lowest (0.41) at the upper end of that range.", "The remaining notes are on the crystal's structure and ground state.", "Another structure of this formula, one from Alexandria in space group P2/m, lies 15 meV per atom below the crystal."]}, "run_times": {"this_property": ["Our DFT code, r²SCAN single point with density of states (6 atoms, 1,352 k-points, 8,064-point k-mesh for the density of states): 40 s on 16 vCPUs (AMD EPYC)."]}}